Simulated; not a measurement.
{"formula": "Pd4InSb12", "space_group": "Im-3", "property": "optical response and colour of a metal", "method": {"name": "r²SCAN+rVV10", "program": "dft", "known_error": "In our tests on 21 metals, its reflectance near 633 nm missed the measured one by 4 percentage points in the median, but by 19 to 28 in copper, TiN and AuAl₂, and in an earlier test by 38 in VN."}, "notes": ["The spectrum is that of independent particles, without local fields or spin–orbit coupling. The free electrons' damping isn't calculated, but taken as 0.1 eV. The transitions between bands are smeared by 0.1 eV, and their lifetimes, which would smooth peaks and dips, are left out.", "A reflectance is a flat surface's at normal incidence, and the colour is that of its mirror reflection in daylight. They and ε are means over polarisations. The film is free-standing and has that mean ε, and the sunlight is AM1.5G. The sphere is far smaller than the wavelength, and a value for a range is a mean over photon energy. The dip is the lowest clear local minimum from 390 to 750 nm, and its place is only rough.", "The lowest plasmon is taken as the first energy at which ε₁ rises through zero with an ε₂ under 2, or under 5 if that zero is sharp. The strongest peak of energy loss can lie far higher. Over 8 eV ε₁ often grazes zero, so the plasmon can be many eV wide, and another zero could have counted. Its energy hasn't been tested against measurement."], "values": {"unscreened_plasma_energy_of_free_electrons_eV": 3.8, "lowest_plasmon_eV": 15.21, "interband_onset_eV": null, "reflectance_percent": {"450 nm": 60, "550 nm": 56, "633 nm": 58, "650 nm": 59}, "permittivity_at_633_nm": {"ε1": -2.2, "ε2": 24}, "dip_in_reflectance": {"wavelength_nm": 540, "reflectance_percent": 56}, "interband_ε2": {"0.5 eV": 91, "0.75 eV": 55, "1 eV": 38, "1.25 eV": 31, "1.5 eV": 25, "2 eV": 23, "3 eV": 20, "5 eV": 6.0}, "plasmonic_quality_−ε1/ε2_at_633_nm": 0.09, "colour_CIELAB": {"L*": 80, "a*": 2, "b*": -3, "C*": 4}, "sunlight_absorbed_by_an_opaque_piece_percent": 37, "daylight_through_a_10_nm_film_percent": 19, "absorption_of_a_small_sphere_in_water_um2_per_um3": {"400 to 700 nm": 12, "700 to 1350 nm": 4.8}, "mean_interband_ε2_from_800_to_2500_nm": 44}, "structure": {"cell": {"a": 9.5}, "sites": [["Pd", "8c", 0.25, 0.25, 0.25], ["In", "2a", 0, 0, 0], ["Sb", "24g", 0, 0.1537, 0.3436]], "relaxed_in": "r²SCAN+rVV10", "starting_structure": "a calculated one from the Alexandria database"}, "ground_state": {"method": "r²SCAN+rVV10", "program": "dft", "energy_above_hull_meV_per_atom": 53, "magnetic_order": "none"}, "notes_on_the_results": {"notes": ["The mean ε₁ first rises through zero at 1.52 eV, but with an ε₂ of 26 that is too damped to count as a plasmon. The lowest zero that is sharp, or has little loss, is the plasmon at 15.21 eV.", "The mean ε₂ of the transitions between bands is already over 1 at 0.3 eV, the lowest energy that is looked at, so no onset is given. A clear window, in which it stays under 1 just above the plasmon, is looked for only where the plasmon lies under 5 eV.", "The absorption of a small sphere of it in water has no strong, clear peak between 0.5 and 5 eV, but rises to 86 μm² per μm³ by 5 eV. The sphere's plasmon needs ε₁ near −3.5 and a small ε₂."]}, "run_times": {"this_property": ["r²SCAN+rVV10 single point with independent-particle optics (17 atoms, 6×6×6 k-mesh, 274 bands, k·p interpolation between the k-points): 56 s on 16 vCPUs (AMD EPYC)."]}}